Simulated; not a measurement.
{"formula": "MnCo6In5", "space_group": "Cmmm", "property": "orbital make-up of the electronic states", "method": {"name": "r²SCAN, with Löwdin's projections of the states", "program": "our DFT code", "known_error": "In our tests on 61 crystals, our DFT code and VASP agreed within 0.05 eV on a centre and 1 point on a share nine times in ten, but another choice of orbitals often changes a share by 10 to 60% of itself, and typically moves a centre by 0.1 eV, or by 0.3 for an early metal's d and 0.7 for a metal's p."}, "notes": ["Our DFT code projects the states on free atoms' orbitals, made orthogonal by Löwdin's method, and our own script averages over energy, so counts and shares are approximate.", "A shell's centre is the mean energy of the middle 80% of its filled states, over all its element's atoms, and its marks are the means around their 10% and 90% points. Its count includes its share of the bonds, so a formally empty shell has one too.", "Energies are from the Fermi level, and states are counted down to −12 eV, or −17 for In 5s and In 5p. A shell may have gaps between its marks, so its centre is a mean and needn't be a level. Weight in a distant band can pull a mark far out, and the centre too.", "Densities of states are of both spins, and are converged to about 5%, except beside narrow peaks and in dips. Those at the Fermi level are averaged over about 0.1 eV, so beside a steep edge they take in its tail.", "The rest of the states lies in shells that aren't named, such as most elements' outer s, or in no orbital, as between the atoms. Most metals' empty p shells aren't projected on, so their neighbours' counts and shares take in part of that weight.", "These states are calculated without spin–orbit coupling, which would split In 5p.", "The remaining notes are on the crystal's structure and ground state.", "r²SCAN puts the magnetic metals Cr, Fe and Co too low in energy beside many of their compounds, so one that has been made can seem unstable, most of all where that element is among its competing phases.", "r²SCAN can give a metal moments that are too large, or that the real one lacks, and can choose the wrong order."], "caution": "The crystal's structure or ground state is in some doubt; see the notes after the results.", "structure": {"cell": {"a": 4.405, "b": 13.22, "c": 6.101}, "sites": [["Mn", "2a", 0, 0, 0], ["Co", "4l", 0, 0.5, 0.2499], ["Co", "8n", 0, 0.1658, 0.2439], ["In", "2d", 0, 0, 0.5], ["In", "4i", 0, 0.34, 0], ["In", "4j", 0, 0.3334, 0.5]], "relaxed_in": "r²SCAN", "starting_structure": "a guess, made by putting other elements into a known structure and scaling its cell"}, "values": {"filled_shells": {"Mn 3d": {"electrons_per_atom": 5.6, "centre_eV": -2.4, "lower_mark_eV": -3.9, "upper_mark_eV": -1.0}, "Co 3d": {"electrons_per_atom": 7.9, "centre_eV": -1.78, "lower_mark_eV": -3.4, "upper_mark_eV": -0.6}, "In 5s": {"electrons_per_atom": 1.1, "centre_eV": -6.62, "lower_mark_eV": -9.6, "upper_mark_eV": -3.1}, "In 5p": {"electrons_per_atom": 2.5, "centre_eV": -3.88, "lower_mark_eV": -7.9, "upper_mark_eV": -1.1}}, "states_at_the_fermi_level_per_eV_per_atom": 0.49, "mean_states_per_eV_per_atom_in_ranges_from_the_fermi_level": {"−1.5 to 0 eV": 1.33, "−0.3 to 0 eV": 0.49, "0 to 0.3 eV": 0.54, "0 to 1.5 eV": 0.45}, "shares_at_the_fermi_level_percent": {"Co 3d": 66, "In 5p": 19, "Mn 3d": 3, "In 5s": 2, "the rest": 10}, "states_at_the_fermi_level_per_eV_per_atom_of_its_element": {"Mn 3d": 0.15, "Co 3d": 0.65, "In 5s": 0.029, "In 5p": 0.22}}, "ground_state": {"method": "r²SCAN", "program": "our DFT code", "energy_above_hull_meV_per_atom": 179, "magnetic_order": "antiferromagnetic", "kind_of_order_is_decided_in_this_method": false}, "notes_on_the_results": {"notes": ["Within 1.5 eV of the Fermi level the density of states, per eV and atom and averaged over about 0.1 eV, is highest (2.03) at −1.05 eV. Within 1.5 eV of the Fermi level it is lowest (0.30) at +1.15 eV.", "The remaining notes are on the crystal's structure and ground state.", "The magnetic order is undecided, since the lowest states are too close to rank with confidence."]}, "run_times": {"this_property": ["Our DFT code, r²SCAN single point with density of states (24 atoms, 9×9×9 k-mesh, 16×16×16 k-mesh for the density of states, spin-polarised): 6.2 min on 16 vCPUs (AMD EPYC)."]}}